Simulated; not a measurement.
{"formula": "BaIr2SnSb", "space_group": "P2_1/m", "property": "optical response and colour of a metal", "method": {"name": "r²SCAN", "program": "dft", "known_error": "In our tests on 21 metals, its reflectance near 633 nm missed the measured one by 4 percentage points in the median, but by 19 to 28 in copper, TiN and AuAl₂, and in an earlier test by 38 in VN."}, "notes": ["The spectrum is that of independent particles, without local fields or spin–orbit coupling. The free electrons' damping isn't calculated, but taken as 0.1 eV. The transitions between bands are smeared by 0.1 eV, and their lifetimes, which would smooth peaks and dips, are left out.", "A reflectance is a flat surface's at normal incidence, and the colour is that of its mirror reflection in daylight. They and ε are means over polarisations. The film is free-standing and has that mean ε, and the sunlight is AM1.5G. The sphere is far smaller than the wavelength, and a value for a range is a mean over photon energy.", "The lowest plasmon is taken as the first energy at which ε₁ rises through zero with an ε₂ under 2, or under 5 if that zero is sharp. The strongest peak of energy loss can lie far higher. Over 8 eV ε₁ often grazes zero, so the plasmon can be many eV wide, and another zero could have counted. Its energy hasn't been tested against measurement."], "structure": {"cell": {"a": 4.74, "b": 4.597, "c": 10.7, "beta": 91.88}, "sites": [["Ba", "2e", 0.2369, 0.25, 0.2472], ["Ir", "2e", 0.2632, 0.25, 0.6295], ["Ir", "2e", 0.8134, 0.25, 0.0059], ["Sn", "2e", 0.7528, 0.25, 0.5021], ["Sb", "2e", 0.295, 0.25, 0.8812]], "relaxed_in": "r²SCAN", "starting_structure": "a calculated one from the Open Quantum Materials Database"}, "values": {"unscreened_plasma_energy_of_free_electrons_eV": 3.5, "least_unscreened_plasma_energy_over_polarisations_eV": 2.21, "polarisation_of_plasmon_and_onset": "in the direction in which the crystal conducts best", "lowest_plasmon_eV": 12.12, "interband_onset_eV": null, "reflectance_percent": {"450 nm": 42, "550 nm": 53, "633 nm": 56, "650 nm": 56}, "permittivity_at_633_nm": {"ε1": -3.5, "ε2": 16}, "interband_ε2": {"0.5 eV": 67, "0.75 eV": 48, "1 eV": 31, "1.25 eV": 26, "1.5 eV": 20, "2 eV": 16, "3 eV": 7.8, "5 eV": 6.9}, "plasmonic_quality_−ε1/ε2_at_633_nm": 0.22, "colour_CIELAB": {"L*": 78, "a*": -1, "b*": 11, "C*": 11}, "sunlight_absorbed_by_an_opaque_piece_percent": 42, "daylight_through_a_10_nm_film_percent": 32, "width_of_hyperbolic_range_eV": 0.0, "absorption_of_a_small_sphere_in_water_um2_per_um3": {"400 to 700 nm": 25, "700 to 1350 nm": 6.1}, "mean_interband_ε2_from_800_to_2500_nm": 36}, "ground_state": {"method": "r²SCAN", "program": "dft", "energy_above_hull_meV_per_atom": 76, "magnetic_order": "none"}, "notes_on_the_results": {"notes": ["The free electrons' plasma energy is 3.50 eV (4.5 along b, 3.4 at 6° from a and 2.2 nearly perpendicular to the ab plane). The plasmon is given for light polarised in the direction in which the crystal conducts best. That polarisation's ε₁ first rises through zero at 2.97 eV, but with an ε₂ of 7.9 that is too damped to count as a plasmon. The lowest zero that is sharp, or has little loss, is the plasmon at 12.12 eV.", "Up to 8 eV, the mean ε₂ of the transitions between bands has a local peak of 7.9 at 5.7 eV. For light polarised in the direction in which the crystal conducts best, the ε₂ of the transitions between bands is already over 1 at 0.3 eV, the lowest energy that is looked at, so no onset is given. A clear window, in which it stays under 1 just above the plasmon, is looked for only where the plasmon lies under 5 eV.", "At 633 nm, depending on the polarisation, the reflectance runs from 54 to 57%, a contrast of 3 points.", "The absorption of a small sphere of it in water has no strong, clear peak between 0.5 and 5 eV. The sphere's plasmon needs ε₁ near −3.5 and a small ε₂.", "From 6.31 eV to 7.53 eV, ε₁ is negative for one polarisation and positive for another, and that is the widest of several such stretches. But to count as hyperbolic it has to be larger in size than ε₂ in both, and no such range is 0.05 eV wide. Within that stretch it comes nearest at 7.36 eV, where ε is −0.91 + 6.6i along b and 0.52 + 6.7i at 17° from c."]}, "run_times": {"this_property": ["r²SCAN single point with independent-particle optics (10 atoms, 252 k-points, 126-point k-mesh for the optics, 173 bands, k·p interpolation between the k-points): 99 s on 4 vCPUs (AMD EPYC)."]}}